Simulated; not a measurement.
{"series": "Ions by the loss of CO from MoCp(CO)3X, in the gas", "what_changes": "the ligand X", "about": "These values are gathered from the members' own records, and the series may have further members that aren't given here. A pair of members is compared in the methods that have both. The methods disagree on it if two put it in opposite orders, each by more than any stated margin, and it's otherwise too close to tell if one is within that margin. Signs are counted likewise. A percentage is null where the mean size is within the margin. Agreement between methods doesn't show that they're right.", "quantities": [{"quantity": "the threshold at 0 K of dissociative ionisation, in eV", "methods_and_checks": ["A threshold is the least energy that an electron has to bring for the parts at rest, with no barrier or resonance calculated, and a negative one means that the step gives out energy. Single points in PySCF, in a triple-zeta basis with diffuse functions (quadruple zeta for CCSD(T)), on ωB97X-D3(BJ) structures, with a shared spin–orbit shift and, unless the value is vertical, zero-point energy. A member may never have been made. Each ion has the lowest form that any start reached. Other isomers weren't searched for, and may lie lower. The check that follows covers only the members that are marked as within it. On 16 measured thresholds of dissociative ionisation (of halomethanes, three hydrides and three carbonyls), ωB97M-V is off by a mean of 0.25 eV (2.1%), which passes the limit of 3% that was set beforehand, as do its trends."], "members": [{"member": "e⁻ + MoCpH(CO)3 → MoCpH(CO)2⁺ + CO + 2 e⁻ (X = H)", "note": "ωB97M-V lies 0.45 eV outside the other functionals' range for this value, so the main value is unsure. In smaller compounds of transition metals where it did so, CCSD(T) usually lay towards the others.", "ωB97M-V": 9.1, "PBE0-D3(BJ)": 9.54, "r²SCAN-D4": 9.69, "B2GP-PLYP-D3(BJ)": 9.62}, {"member": "e⁻ + MoCpCl(CO)3 → MoCpCl(CO)2⁺ + CO + 2 e⁻ (X = Cl)", "note": "ωB97M-V lies 0.32 eV outside the other functionals' range for this value, so the main value is unsure. In smaller compounds of transition metals where it did so, CCSD(T) usually lay towards the others.", "ωB97M-V": 8.17, "PBE0-D3(BJ)": 8.49, "r²SCAN-D4": 8.55, "B2GP-PLYP-D3(BJ)": 8.54}], "agreement": {"margin": 0.05, "all methods": {"on_each_member's_sign": {"agree": 2, "disagree": 0}, "on_each_pair's_order": {"agree": 1, "disagree": 0}}, "PBE0-D3(BJ) against ωB97M-V": {"on_each_member's_sign": {"agree": 2, "disagree": 0}, "on_each_pair's_order": {"agree": 1, "disagree": 0}, "mean_difference": 0.38, "mean_absolute_difference_as_percent_of_the_mean_size": 4.4, "mean_absolute_difference_in_changes_between_members_as_percent_of_their_mean_size": 12.9}, "r²SCAN-D4 against ωB97M-V": {"on_each_member's_sign": {"agree": 2, "disagree": 0}, "on_each_pair's_order": {"agree": 1, "disagree": 0}, "mean_difference": 0.485, "mean_absolute_difference_as_percent_of_the_mean_size": 5.6, "mean_absolute_difference_in_changes_between_members_as_percent_of_their_mean_size": 22.6}, "B2GP-PLYP-D3(BJ) against ωB97M-V": {"on_each_member's_sign": {"agree": 2, "disagree": 0}, "on_each_pair's_order": {"agree": 1, "disagree": 0}, "mean_difference": 0.445, "mean_absolute_difference_as_percent_of_the_mean_size": 5.2, "mean_absolute_difference_in_changes_between_members_as_percent_of_their_mean_size": 16.1}}}, {"quantity": "the threshold at 0 K of dissociative attachment, with the electron on what remains, in eV", "methods_and_checks": ["A threshold is the least energy that an electron has to bring for the parts at rest, with no barrier or resonance calculated, and a negative one means that the step gives out energy. Single points in PySCF, in a triple-zeta basis with diffuse functions (quadruple zeta for CCSD(T)), on ωB97X-D3(BJ) structures, with a shared spin–orbit shift and, unless the value is vertical, zero-point energy. A member may never have been made. Each ion has the lowest form that any start reached. Other isomers weren't searched for, and may lie lower. Thresholds of attachment aren't checked against measurements."], "members": [{"member": "e⁻ + MoCpH(CO)3 → MoCpH(CO)2⁻ + CO (X = H)", "ωB97M-V": 0.28, "PBE0-D3(BJ)": 0.53, "r²SCAN-D4": 0.46, "B2GP-PLYP-D3(BJ)": 0.42}, {"member": "e⁻ + MoCpCl(CO)3 → MoCpCl(CO)2⁻ + CO (X = Cl)", "ωB97M-V": -0.96, "PBE0-D3(BJ)": -0.81, "r²SCAN-D4": -0.87, "B2GP-PLYP-D3(BJ)": -0.89}], "agreement": {"margin": 0.05, "all methods": {"on_each_member's_sign": {"agree": 2, "disagree": 0}, "on_each_pair's_order": {"agree": 1, "disagree": 0}}, "PBE0-D3(BJ) against ωB97M-V": {"on_each_member's_sign": {"agree": 2, "disagree": 0}, "on_each_pair's_order": {"agree": 1, "disagree": 0}, "mean_difference": 0.2, "mean_absolute_difference_as_percent_of_the_mean_size": 32.3, "mean_absolute_difference_in_changes_between_members_as_percent_of_their_mean_size": 8.1}, "r²SCAN-D4 against ωB97M-V": {"on_each_member's_sign": {"agree": 2, "disagree": 0}, "on_each_pair's_order": {"agree": 1, "disagree": 0}, "mean_difference": 0.135, "mean_absolute_difference_as_percent_of_the_mean_size": 21.8, "mean_absolute_difference_in_changes_between_members_as_percent_of_their_mean_size": 7.3}, "B2GP-PLYP-D3(BJ) against ωB97M-V": {"on_each_member's_sign": {"agree": 2, "disagree": 0}, "on_each_pair's_order": {"agree": 1, "disagree": 0}, "mean_difference": 0.105, "mean_absolute_difference_as_percent_of_the_mean_size": 16.9, "mean_absolute_difference_in_changes_between_members_as_percent_of_their_mean_size": 5.6}}}]}